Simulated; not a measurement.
{"formula": "CaCuGe2O6", "space_group": "C2/c", "property": "magnetic ordering temperature, exchange couplings and magnons", "method": {"name": "r²SCAN+U (U = 3 eV on Cu) fit to collinear orders' energies, with a classical Monte Carlo", "program": "The DFT code and UppASD 6.0.2", "known_error": "Our tests had too few crystals with such spins to give its error."}, "notes": ["The couplings are from the energies of collinear orders, with the relaxed crystal held. 14 runs were made, in cells of up to 40 atoms. The k-meshes have 24 to 45 points.", "The magnons are from linear spin-wave theory without anisotropy.", "Without a U, this fit gave KCuF₃ five times its measured temperature, so with spins on Cu its temperatures may be far too high.", "The Curie–Weiss temperature is much rougher than an ordering temperature, and can have the wrong sign where couplings compete.", "A coupling's neighbours are the number of such pairs that an atom of its first site has, on average.", "With the same couplings, quantum spins S would have mean-field and Curie–Weiss temperatures (S + 1)/S times as large as these classical ones.", "With a U the couplings and magnons may still be too strong. Classical spins order too low, which can hide that in the temperature.", "The remaining notes are on the crystal's structure and ground state.", "A real form can lie above another if it is made at high pressure or temperature. DFT can also misrank two forms, as r²SCAN puts rutile above anatase, and hcp Co above bcc.", "In our tests on ten oxides and oxychlorides of divalent Cu, the gap in r²SCAN with a U missed measured ones by 0.4 eV on average, and was from 1.0 too narrow to 0.4 too wide.", "r²SCAN+U can choose the wrong magnetic order, or give one to a crystal that really has none."], "caution": "The crystal's structure or ground state is in some doubt; see the notes after the results.", "structure": {"cell": {"a": 10.274, "b": 9.067, "c": 5.376, "beta": 107.42}, "sites": [["Ca", "4e", 0, 0.1969, 0.25], ["Cu", "4e", 0, 0.5948, 0.25], ["Ge", "8f", 0.2178, 0.0988, 0.7871], ["O", "8f", 0.1053, 0.4054, 0.118], ["O", "8f", 0.142, 0.2621, 0.662], ["O", "8f", 0.1428, 0.0281, 0.0222]], "relaxed_in": "r²SCAN+U (U = 3 eV on Cu)", "starting_structure": "a measured one from the Crystallography Open Database"}, "values": {"neel_temperature_K": 10, "mean_field_temperature_K": 16, "curie_weiss_temperature_K": -15, "model_keeps_the_order": true, "magnon_bandwidth_meV": 8.6, "fastest_magnon_speed_km_per_s": 5.0, "slowest_magnon_speed_km_per_s": 2.2, "mean_spins_with_what_they_induce_μB": {"Cu": 1.0}, "chief_couplings": [{"pair": "Cu–Cu", "distance_Å": 3.19, "neighbours": 2, "spins": "opposed", "J_meV": -0.75}, {"pair": "Cu–Cu", "distance_Å": 5.38, "neighbours": 2, "spins": "parallel", "J_meV": 0.04}, {"pair": "Cu–Cu", "distance_Å": 5.77, "neighbours": 2, "spins": "opposed", "J_meV": -1.28}, {"pair": "Cu–Cu", "distance_Å": 6.85, "neighbours": 4, "spins": "parallel", "J_meV": 0.01}]}, "ground_state": {"method": "r²SCAN+U", "program": "dft", "energy_above_hull_meV_per_atom": 34, "magnetic_order": "antiferromagnetic"}, "notes_on_the_results": {"notes": ["They are fitted to E = −Σ J e·e over pairs of unit vectors, so a positive J favours parallel spins. There are 5 couplings, out to 7.1 Å, which take in those of longer bonds. Of the couplings, 1 is too small to tell from none, and taken as none. The fit misses the energies by 0.01 meV per spin, where those energies span 4.1 meV per spin.", "All of one atom's couplings add up to: Cu +4.17 meV. In such a sum each counts as positive where it favours this order. In the model, parallel spins lie 4.1 meV per spin above this order, with the structure held.", "In the model this order is stable against every small turn, so no spiral, canting or other order lies lower.", "The remaining notes are on the crystal's structure and ground state.", "Another structure of this formula, a measured one (COD 2100248) in space group P2_1/c, lies 8 meV per atom below the crystal."]}, "run_times": {"this_property": ["r²SCAN+U single point, 2 runs (20 atoms, 45 k-points, spin-polarised): 21 to 36 s each on 4 vCPUs (AMD EPYC).", "r²SCAN+U single point, 12 runs (40 atoms, spin-polarised): from 13 s to 20 s (both of those: 24 k-points) on 16 vCPUs (AMD EPYC), summing to 3.3 min.", "UppASD, classical Heisenberg Monte Carlo temperature scan with the model's ground state and spin waves (2 spins and 10 couplings per cell, supercells of some thousands of spins): 16 s on 16 vCPUs (Intel Xeon).", "Together these used 61 vCPU-minutes."]}}